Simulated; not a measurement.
{"fragment": "SiH3N(CH3)2", "formula": "SiC2H9N", "covered_by": "Cl*, 10 in the cell, or 8.7 a nm²", "face": "NiSi₂(111)", "about": "Part of a network of reactions for the thermal atomic layer deposition of NiSi2 on itself. The slab was cut from the crystal at rev-vdW-DF2's lattice (a = 5.437 Å), and is 10.9 Å thick, with its lowest 50% of atoms held and Si outermost. In rev-vdW-DF2 it had the lowest surface energy of 18 endings of 9 low-index faces that aren't polar, each in its smallest cell, at chemical potentials midway between those of the film's equilibria with its two neighbouring solids. In rev-vdW-DF2's tests of this slab with Cl, CO and an adatom, a finer k-mesh than the energies' moved an energy of adsorption by up to 0.02 eV (2.5%), a wider cell (where the site was the same) by 0.009 eV (1.1%), and more held layers by 0.01 eV (1.2%), where the percentages are of those energies' mean size.", "method": "Plane-wave PAW DFT in our DFT code. rev-vdW-DF2 made the structures and vibrations, from starts that learned potentials proposed, and r²SCAN+rVV10, optB88-vdW and RPBE are single points on those structures. optB88-vdW is close kin to rev-vdW-DF2, so their agreement shows little. RPBE has no dispersion, so it binds large fragments too weakly, to the slab and to each other. A star marks what is adsorbed. Energies are electronic, with no zero-point energy unless they say so. PET-MAD ran with D3 dispersion. The slab is Ni36Si72, with its lowest 54 atoms held, in a cell of 1.15 nm² by 30 Å, with a dipole correction. Its k-mesh is 2×2 shifted for structures and 3×3 shifted for energies, which are extrapolated from a Gaussian smearing of 0.2 eV. Each energy had a search for lower electronic states. rev-vdW-DF2's also tested for a magnet, and the other methods have spin only where it found one. In a bond or a structure the slab's atoms are marked (s) and the layer's (l), and z is from the slab's highest atom under the layer alone. Atoms count as bonded within 1.22 times the sum of their covalent radii plus 0.1 Å, and hollows of different stacking aren't told apart. Wavenumbers are with the slab held still, so by the reduced mass the stretch of a bond to one of its atoms is too low, by up to about half where that atom is much the lighter. The layer is held still too, so the stretch of a heavy atom's bond to one of its light atoms can be several times too low. The layer's copies are spectators, and whatever the equation names is added to them. Every structure has that same count, which stay whole on the slab but are arranged anew, and its energy is taken against the layer alone, as its own search arranged it, which needn't be the lowest way. What is added can squeeze the spectators into the rest of a small cell, which can cost more than on a wide face at this coverage. Only a metal atom that is added, bare or in a complex, may bond to spectators, and not if one of its ligands is their like. Any other bond to one counts as another species, and so as another step. Whether such a layer would form, or last at a process's temperature, isn't tested here.", "the_layer_alone_in_rev-vdW-DF2": {"copies_by_their_bonds": {"Cl to 1 Si": 9, "Cl to 1 Ni and 1 Si": 1}, "it_rebuilds_the_face": "It moves atoms of the slab by up to about 1.0 Å."}, "known_errors": ["Against 9 binding energies of H, O and small molecules on Ru, Rh and Ir, derived from measurements, the mean absolute error was 0.33 eV (29% of the mean size) in rev-vdW-DF2, 0.49 (43%) in r²SCAN+rVV10, 0.33 (29%) in optB88-vdW and 0.29 (25%) in RPBE. In rev-vdW-DF2, all of them were too strong. RPBE's error is mostly that of NH₃ and two alkanes, which it binds too weakly or not at all. In rev-vdW-DF2, 7 differences between them of over 0.2 eV (0.61 on average) were 25% off, and 100% had the right sign. So rev-vdW-DF2 missed our pass mark (0.2 eV and 25%, with differences under 50% off and 85% right in sign). Trends between faces are barely tested. No measured case had a halogen, a precursor or a large ligand, or was on Mo or a compound.", "That check is of clean faces. Among spectators only two values were checked, water's binding among O on Ru and CO's barrier to burning among O on Rh (with 0.44 of a layer, against the measured 0.5), and the mean absolute error was 0.18 eV (20% of the mean size) in rev-vdW-DF2, 0.33 (37%) in r²SCAN+rVV10, 0.18 (21%) in optB88-vdW and 0.27 (30%) in RPBE. These are too few for a pass.", "A lower arrangement may exist. A fragment that is no step's reactant has seldom had such a start.", "Of 161 random states and tops on covered faces, a search twice as long from another seed found one lower by over 0.1 eV for 29 (18%), by 1.12 eV at most, and only a higher one for 25. It found one for 1 of the 2 that had none.", "In 14 random cases with no spin in the narrower cells, VASP's r²SCAN+rVV10 gave the saddles' heights over their two ends within 0.008 eV of this program's on average (1.0% of their mean size), and 0.04 eV at worst."], "search": "The learned potential PET-MAD relaxed 112 starts, and then 64 changes to the lowest. The starts brought the free molecule down onto the layer or into a hole in it, or took its poses from the clean face, so a lower form may lie behind a barrier. Some were set aside, as it bonded to a spectator (4 starts); one of the slab's atoms left its site (2 starts). Another learned potential relaxed the lowest again. DFT relaxed 4 of the proposed structures.", "reaction": "SiH3N(CH3)2(g) → SiH3N(CH3)2*", "its_energy_eV": {"covered": {"rev-vdW-DF2": -0.39, "r²SCAN+rVV10": -0.38, "optB88-vdW": -0.54, "RPBE": 0.19, "range": "0.73 eV, 195% of their mean size (0.16 eV without RPBE)", "signs": "differ, but only by RPBE's"}, "clean": {"rev-vdW-DF2": -0.93, "r²SCAN+rVV10": -1.06, "optB88-vdW": -0.97, "RPBE": 0.16}}, "rise_from_the_clean_face_eV": {"rev-vdW-DF2": 0.54, "r²SCAN+rVV10": 0.68, "optB88-vdW": 0.42, "RPBE": 0.02, "range": "0.66 eV, 159% of their mean size (0.26 eV without RPBE)", "signs": "too near zero to tell"}, "in_rev-vdW-DF2": {"bonded": "it lies clear of the slab", "bonded_on_the_clean_face": "N to 1 Si", "bonds_to_the_slab_Å": "none, and the nearest contact is 4.06 Å", "own_bonds_Å": {"C1–N5": 1.45, "N5–C6": 1.45, "N5–Si10": 1.74, "Si10–H11": 1.5, "Si10–H12": 1.49, "Si10–H13": 1.49}, "bader_charge_e": 0.13, "bader_charges_e": {"C1": 0.35, "N5": -1.41, "C6": 0.35, "Si10": 2.76}, "work_function_eV": {"the_layer_alone": 5.73, "with_it": 5.32}, "wavenumbers_cm-1": "27 31 58 61 75 99 138 140 208 253 272 360 642 656 694 888 923 939 984 1050 1074 1115 1170 1257 1398 1418 1420 1428 1442 1464 2094 2162 2176 2864 2868 2934 2937 3010 3010", "to_the_nearest_spectators_Å": ["H8–Cl(l) 3.04", "H8–Cl(l) 3.10", "H2–Cl(l) 3.37"], "structure_Å": "C1 0.00 0.00 4.33; H2 0.62 -0.39 3.50; H3 -1.00 -0.44 4.24; H4 0.45 -0.35 5.27; N5 -0.08 1.45 4.27; C6 1.22 2.11 4.33; H7 1.75 1.89 5.28; H8 1.86 1.77 3.50; H9 1.10 3.20 4.24; Si10 -1.53 2.29 4.73; H11 -1.70 2.39 6.22; H12 -1.45 3.67 4.18; H13 -2.69 1.53 4.18; Cl(l) 3.25 -0.46 1.97; Cl(l) 0.90 0.90 0.68; Cl(l) 0.11 -3.04 1.49"}, "notes": ["SiH3N(CH3)2* is bound differently on the clean face (N to 1 Si), so the two faces' values are of unlike states."], "notes_on_the_results": {"doubts": ["SiH3N(CH3)2*, with the layer, moves an atom of the slab by about 1.09 Å, so it doesn't simply lie on the face as that was cut."]}, "run_times": ["a search for a fragment's layers with the learned potential PET-MAD (126 atoms): 3,204 s on 16 vCPUs (AMD EPYC).", "anneals by molecular dynamics, and relaxations with a learned potential, and not DFT (118 atoms): 46 s on one shared H100.", "relaxations with a learned potential, and not DFT, 2 runs (118 to 131 atoms): 1 to 2 s each on one shared H100.", "rev-vdW-DF2 relaxation of a slab in our DFT code, 7 runs (118 to 131 atoms): 76 to 426 s each on 16 vCPUs (AMD EPYC, Intel Xeon).", "rev-vdW-DF2 single point on a slab in our DFT code, with a search for lower electronic states, 4 runs (118 to 131 atoms): 28 to 1,430 s each on 16 vCPUs (AMD EPYC).", "a search for a fragment's poses with the learned potential PET-MAD (121 atoms): 1,033 s on 16 vCPUs (AMD EPYC).", "a search for a fragment's poses among spectators with the learned potential PET-MAD (131 atoms): 936 s on 16 vCPUs (AMD EPYC).", "r²SCAN+rVV10 single point on a slab in our DFT code, with a search for lower electronic states, 2 runs (118 to 131 atoms): 213 to 264 s each on 16 vCPUs (AMD EPYC).", "optB88-vdW single point on a slab in our DFT code, with a search for lower electronic states, 2 runs (118 to 131 atoms): 100 to 307 s each on 16 vCPUs (Intel Xeon).", "RPBE single point on a slab in our DFT code, with a search for lower electronic states, 2 runs (118 to 131 atoms): 54 to 67 s each on 16 vCPUs (AMD EPYC, Intel Xeon).", "rev-vdW-DF2 force constants of an adsorbate by finite differences in our DFT code, 3 runs (131 atoms): 456 to 697 s each on 16 vCPUs (AMD EPYC)."]}